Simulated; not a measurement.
{"formula": "HgCdTeSe", "space_group": "R3m", "property": "point defect", "of": {"defect": "Cd vacancy"}, "method": {"name": "r²SCAN+rVV10 supercell at one k-point, searched from several starting structures in PBEsol, corrected for its size, and set against HSE06's band edges", "program": "VASP 6.6.1, with our DFT code for the band edges and the permittivity, and pydefect 0.10.1 for the correction", "known_error": "This sort of defect wasn't checked systematically, but donors' levels deeper than 0.1 eV were 0.4 eV from measured ones on average, and anion vacancies' 0.6 eV; formation energies were 0.5 eV off for Schottky and Frenkel pairs, nearly all in halides, and a like calculation of neutral oxygen vacancies was 0.8 eV off; those tests had no host whose gap r²SCAN closes."}, "notes": ["At a charge of 0 or above, the vacancy's holes can bond the anions around it in many ways. So further starting structures brought those anions together, or moved one towards the empty site. The most promising new structures, if any, were also relaxed in r²SCAN+rVV10, and count where it finds them clearly lower. A still lower one isn't ruled out."], "caution": "Some of these results are doubtful; see the notes after them.", "structure": {"cell": {"a": 4.474, "c": 21.856}, "sites": [["Hg", "3a", 0, 0, 0], ["Cd", "3a", 0, 0, 0.4892], ["Te", "3a", 0, 0, 0.6189], ["Se", "3a", 0, 0, 0.122]], "relaxed_in": "r²SCAN+rVV10", "starting_structure": "a calculated one from the Alexandria database"}, "values": {"host_band_gap_eV": 0.4, "stable_charges": [0, -1, -2], "transition_levels": [{"charges": "0/-1", "above_valence_band_eV": 0.03, "below_conduction_band_eV": 0.38, "kind": "shallow acceptor"}, {"charges": "-1/-2", "above_valence_band_eV": 0.1, "below_conduction_band_eV": 0.3, "kind": "shallow acceptor"}], "formation_energy_with_fermi_level_at_valence_band_top_eV": {"0": 1.33, "-1": 1.36, "-2": 1.46}, "formation_energy_with_fermi_level_in_mid_gap_eV": 1.05, "growth_for_these_energies": {"favours_the_defect": "most", "chemical_potentials_from_elements_at_0_K_eV": {"Cd": -1.27}, "in_equilibrium_with": ["the phases into which the crystal would decompose, in its place", "elemental Te", "solid CdSe from the Materials Project", "solid HgTe from the Materials Project", "solid HgSe from the Materials Project"]}, "opposite_growth": {"chemical_potentials_from_elements_at_0_K_eV": {"Cd": -0.71}, "in_equilibrium_with": ["the phases into which the crystal would decompose, in its place", "elemental Hg", "solid HgTe from the Materials Project", "solid CdTe from the Materials Project"], "adds_to_formation_energy_eV": 0.56}}, "ground_state": {"method": "r²SCAN+rVV10", "program": "our DFT code", "energy_above_hull_meV_per_atom": 41, "magnetic_order": "none"}, "notes_on_the_results": {"notes": ["Charges from +4 to −2 were calculated, in a supercell of 48 atoms whose images lie 11.8 Å apart. There, at one mean-value k-point, away from Γ, VASP relaxed 27 defect structures with PBEsol, and then, with r²SCAN+rVV10, the best at each charge that the defect held. A relaxation stops, often at its first step in the second functional, once it is predicted to gain under 4 meV more in the first or 8 meV in the second, and that gain is counted. One that runs out of steps may have up to 50 meV left. The size correction (after Kumagai and Oba) uses a static permittivity of 13.4 to 15.1 by axis, from our DFT code's perturbation theory with r²SCAN. That functional gives this crystal next to no gap, so the permittivity is a rough one, from a coarse k-mesh that avoids the points of high symmetry.", "Aligned by the mean electrostatic potential, HSE06's valence-band top lies 0.19 eV below r²SCAN+rVV10's, and its conduction-band bottom 0.21 eV above r²SCAN+rVV10's, whose gap is 0.00 eV with the supercell's settings. Since its bands meet or nearly do, r²SCAN+rVV10's edges needn't be the same states as HSE06's, so whatever rests on them is rough. Spin–orbit coupling is left out, and may narrow that gap by up to a few tenths of an eV. Unless it is said below, a deep level stays put while those edges move, so its depth changes by that edge's shift.", "The level (0/−1) is shallow: no deeper state of its hole was found by a search that began in PBEsol, and a hydrogen-like model with a calculated band mass of 0.4 free-electron masses binds it by roughly 0.026 eV. The level (−1/−2) is shallow: no deeper state of its hole was found by a search that began in PBEsol, and a hydrogen-like model with a calculated band mass of 0.4 free-electron masses binds it by roughly 0.1 eV.", "At a charge of −2, its 3 nearest Se (at first 2.69 Å away) move about 0.15 Å inwards, and its nearest Te (at first 2.83 Å away) moves about 0.4 Å inwards.", "At a charge of 0 it or the atoms near it can rearrange, but the best such structure that was found misses being stable by 0.21 eV where it comes nearest: one Te atom nearby moves 1.1 Å towards the site, and then has 1 Se at 2.64 Å and 2 Hg at 2.81 Å.", "These energies put the crystal 41 meV per atom above its competing phases of other formulas, so it is taken as level with them, which narrows the chemical potentials' range or fixes them.", "With the Fermi level at the valence-band top, the formation energy is 3.10 eV at a charge of +4, 2.32 eV at +3 and 1.72 eV at +2. By these runs those charges are never stable, and in a larger cell the defect may not keep them.", "With so narrow a gap in r²SCAN the bands are far from parabolic, so the band mass is rough, and so is a shallow level's depth. Only the nearest neighbours are listed, so longer bonds may be left out.", "The remaining notes are on the crystal's structure and ground state.", "The ground state's bands, in r²SCAN+rVV10, touch or overlap only slightly, and that functional can close a real gap."]}, "run_times": {"this_property": ["Our DFT code, r²SCAN single point, 2 runs (4 atoms): 7 s (108 k-points) and 29 s (1,728 k-points) on 4 vCPUs (AMD EPYC).", "Our DFT code, r²SCAN single point with band energies, 2 runs (4 atoms, 392 k-points): 11 s (bands at 3 k-points) and 26 s (bands at 180 k-points) on 4 vCPUs (AMD EPYC).", "Our DFT code, r²SCAN single point with band energies (4 atoms, 392 k-points, bands at 663 k-points): 16 s on 16 vCPUs (AMD EPYC).", "Our DFT code, HSE06 single point (4 atoms, 108 k-points): 21 s on 16 vCPUs (AMD EPYC).", "Our DFT code, HSE06 single point with band energies (4 atoms, 108 k-points, bands at 3 k-points): 17 s on 16 vCPUs (Intel Xeon 6975P-C).", "Our DFT code, r²SCAN single point with band energies (4 atoms, 196 k-points, bands at 4 k-points): 5 s on 4 vCPUs (Intel Xeon 6975P-C).", "Our DFT code, r²SCAN DFPT permittivity and Born charges with their ground state (4 atoms, 64 k-points): 6.3 min on 4 vCPUs (Intel Xeon Platinum 8124M).", "Our DFT code, r²SCAN DFPT Γ-point phonons with their ground state (4 atoms, 64 k-points): 31 s on one H100 GPU.", "pydefect, finite-size charge corrections, 25 runs: 2 to 4 s each on 4 vCPUs, summing to 69 s.", "Its runs, timed or not, include those on the perfect crystal, and any on an element, but not those behind its hull of competing phases."]}}